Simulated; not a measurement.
{"property": "adsorption energy beyond DFT", "adsorbate": "F", "adsorbate_name": "fluorine atom", "adsorbate_formula": "F", "surface": "TiN(111), with a full layer of O in the places of the next N, and H on one O in three", "series": ["Adsorption of single atoms on TiN(111), with a full layer of O in the places of the next N, and H on one O in three, changing the element", "Adsorption of the radicals CH3, NH2, OH and F on TiN(111), with a full layer of O in the places of the next N, and H on one O in three, changing the element", "Adsorption of F on the metals, nitrides and oxides that meet in selective deposition, changing the surface", "Adsorption of F on TiN(111), changing how the surface is ended"], "definition": "The energy of the slab with one adsorbate, less those of the relaxed clean slab and the free adsorbate, so that a negative one means binding. It has no zero-point, thermal or spin–orbit term.", "slab": "The slab was cut from the bulk crystal, with 7 atomic layers, of which 4 are Ti. The lowest 3 are held at the bulk's places. A held layer of O covers its back. Its cell has 48 Ti, 36 N, 24 O and 4 H, and one adsorbate on one side, which is 1.08 per nm².", "structures": "A value beyond DFT is from single points on r²SCAN+rVV10's lattice and structures, and not at its own minimum. The structure with the adsorbate is the lowest found in which it stays whole, from poses that learned potentials proposed. It is bonded to 1 Ti of the surface. Within the slab 3 Ti–N bonds opened.", "methods": {"RPA": "Exact exchange and the RPA's correlation on PBEsol's orbitals, with PAW, cutoffs of 570 eV for the orbitals and 200 eV for the response, and the DFT code's own corrections for that cutoff and for the mesh. It takes the whole slab, without spin, in a cell 24 Å high, with a shifted 2×2 mesh, and the free adsorbate in a box, spin-polarised, with 1 unpaired electron. The slab has Fermi–Dirac smearing of 0.1 eV.", "the functionals": "Plane-wave PAW DFT, with a dipole correction and Gaussian smearing of 0.2 eV, extrapolated to none. r²SCAN+rVV10 relaxed the slabs at a cutoff of 570 eV with a shifted 2×2 mesh, and their energies are single points with a shifted 3×3 mesh. rev-vdW-DF2, vdW-DF2 and RPBE each relaxed the lowest structure and its references again, with no search of its own (so a looser form may be lower in it) and with the slab scaled to its own lattice, at 510 eV (570 for vdW-DF2). The free adsorbate is in a box, at Γ with 0.01 eV of smearing. The DFT code's cutoffs are the middle of a smooth edge, and its single points have its search for lower electronic states. The slab's runs have no spin, and that with the adsorbate was tested for a magnetic state."}, "known_errors": {"beyond DFT": "This sort of face and adsorbate is unchecked against measurements. In tests of convergence alone, a finer mesh or a higher response cutoff moved the RPA by 0.01 eV (1%) on average.", "the functionals": "This sort of face wasn't checked against measurements. On others r²SCAN+rVV10 mostly bound small adsorbates too strongly, with mean errors of 23% for atoms, radicals and CO on bare metals, 31% for other molecules there and 41% on bare conducting compounds. Against the RPA on its own structures, on Cu, Ru, Mo and TiN, r²SCAN+rVV10 bound molecules more strongly by 0.42 eV on average (44%, in 38 cases), and atoms and radicals by 0.45 eV (12%, in 17). rev-vdW-DF2 did so by 21% and 13%. In 70 random cases, two searches that were at least as thorough as this one differed by over 0.05 eV in five (by up to 1.2 eV, or about 50%), and in a sixth only one of them found a minimum with the molecule whole. So a lower structure is missed in a few per cent or more. In 25 cases, 1.3 to 2 times the area moved the energy by 0.02 eV on average (1%), and 0.19 at most. On ten metallic faces two more held layers moved CO's and O's energies by 0.06 eV on average (2%), and by 0.13 at most."}, "notes": ["The full, ordered layer is an idealised ending."], "adsorption_energy_eV": {"RPA": -3.54, "r²SCAN+rVV10": -4.32, "rev-vdW-DF2": -4.41, "vdW-DF2": -4.97, "RPBE": -4.39}, "agreement": "All the methods agree on the sign.", "structure": {"about": "In Å, from the slab's nearest atom, with z along the outward normal.", "cell_ang": [[10.347, 0.0, 0.0], [-5.174, 8.961, 0.0], [0.0, 0.0, 27.0]], "adsorbate": ["F 0.01 0.00 1.78"], "nearest_atoms_of_the_slab": ["Ti 0.00 0.00 0.00", "O -0.84 1.48 -0.56", "O -0.84 -1.48 -0.56", "O 1.93 0.00 -0.40", "H 2.54 -0.01 0.34", "H -3.49 -0.01 0.37", "O -3.41 0.00 -0.59", "O 1.78 2.97 -0.70", "O 1.78 -2.98 -0.70", "Ti 0.11 2.90 -1.77", "N 0.94 1.50 -2.92", "N -1.73 0.00 -2.94", "N 0.94 -1.51 -2.92"]}, "run_times": ["the RPA on PBEsol's orbitals, in the DFT code, 2 runs (112 to 113 atoms): 159 to 166 s each on one H200.", "the RPA on PBEsol's orbitals, in the DFT code (1 atoms): 12 s on one H100."]}